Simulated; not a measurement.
{"material": "ScB₁₂ on AlN(0001)", "family": "contacts to nitride semiconductors", "design": {"semiconductor": "AlN", "face": "(0001)", "contact": "ScB12"}, "name": "ScB₁₂ on AlN(0001)", "semiconductor": "AlN", "semiconductor_face": "(0001)", "contact": "ScB12", "contact_structure": "relaxed from COD 1511397", "contact_space_group": "Fm-3m", "spin": "none, so any magnetic order is left out", "terminating_element": null, "segregated_element": null, "method": "Periodic cells of alternating semiconductor and contact, each with two interfaces and its own orientation of the contact, which takes the strain. The learned potential PET-MAD chose each cell's endings and arrangement. Our DFT code then relaxed all but the semiconductor's middle in r²SCAN (PAW, 480 eV). A barrier joins r²SCAN's Fermi level to the bulk's HSE06 band edges through the electrostatic potential in that middle, with spin–orbit coupling in the valence edge. It is the named face's, and the interface energy is the mean of that face's and the opposite one's. The interface energy is against the bulk semiconductor and the strained contact, whose strain energy is the learned potential's, at the chemical potentials given, which are in the middle of any range that is left free, and against the pure element for any added atoms. That with no reservoir has each cell at the potentials that favour it least, of those that the two crystals allow. A relaxation has settled once its forces are under 0.12 eV/Å and the next step promises under 0.03 eV, or once they are under 0.35 eV/Å and two steps have gained under 0.03 eV.", "check_against_measurements": {"summary": "This method failed its comparison with measurements on such contacts. Against published electron barriers of 13 contacts on GaN and AlN, it was 1.16 eV off (root mean square), though studies of n-type and p-type layers differ by more than that among themselves. Within one study, the difference between two contacts was 1.00 eV off, which is worse than the 0.42 eV of predicting none. AlGaN₂, BN, most compounds and interface energies are unchecked. That comparison came before the search was made to favour stoichiometric faces, and a rerun of most of its cases was still worse than predicting none. The calculated gaps of GaN and AlN are 3.15 and 5.61 eV, against a measured 3.43 (Liu et al., MRS Proceedings) and 6.02 (Physical Review B 82, 075208, 2010). So these values are this method's, and aren't known to be a real contact's.", "properties": {}}, "notes": ["with one cell, the barrier is that of the arrangement found, and another search could give a different one", "on this polar face the barrier is rough, as the potential's slope in the semiconductor's middle is followed in a straight line to the face", "every interface is clean and at 0 K; the search lets the outer 3 to 4 Å of each crystal mix, which for a reactive metal can take up most or all of the contact, as that may be only 11 Å thick", "the search is short and can miss the lowest arrangement, and the barriers have no image lowering or band bending", "the k-mesh is shifted to leave out the zone's centre, so states at a band's very edge aren't sampled; a negative barrier means that the Fermi level lies in the band, and its size is rough", "VASP supplied the band edges' small steps from the k-mesh to the true extrema, and the spin–orbit shift", "in choosing the cells, any more or less N than a stoichiometric face has was priced at whichever end of the semiconductor's range of chemical potentials favours it least", "the search could add or remove outer atoms, so the element that meets the contact needn't be the one that usually ends this face"], "electron_barrier_eV": 2.19, "hole_barrier_eV": 3.41, "hse06_band_gap_eV": 5.61, "interface_energy_J_per_m2": 1.6, "interface_energy_with_no_reservoir_J_per_m2": 1.6, "values_are": "means over the cells", "cells_without_a_result": 0, "barrier_standard_error_eV": 0.27, "barrier_standard_error_is": "from the 0.27 eV by which such a contact's cells usually scatter", "chemical_potentials_against_the_elements_eV": {"Al": -1.63, "N": -1.63, "Sc": -1.49, "B": -0.12}, "cells": [{"contact_face": "(111)", "contact_strains_percent": [2.8, 2.8], "area_angstrom2": 25.1, "formula": "Al27B36N27Sc3", "electron_barrier_eV": 2.19, "hole_barrier_eV": 3.41, "interface_energy_J_per_m2": 1.6, "rough_electron_barrier_at_the_opposite_face_eV": 1.62, "k_mesh": [6, 6, 1], "largest_force_eV_per_angstrom": 0.08, "relaxation_settled": true, "thickest_mixed_layer_angstrom": 0.0, "contact_atoms": 39, "contact_atoms_over_3.6_angstrom_from_the_semiconductors": 26, "structure_from_the_learned_potential": {"lattice_angstrom": [[0.0, 5.38, 0.0], [-4.659, -2.69, 0.0], [1.546, 0.9, 35.431]], "species": ["B", "B", "B", "B", "B", "B", "B", "B", "B", "B", "B", "B", "N", "N", "N", "Al", "Al", "Al", "N", "N", "N", "Al", "Al", "Al", "N", "N", "N", "Al", "Al", "Al", "N", "N", "N", "Al", "Al", "Al", "N", "N", "N", "Al", "Al", "Al", "N", "N", "N", "Al", "Al", "Al", "N", "N", "N", "Al", "Al", "Al", "N", "N", "N", "Al", "Al", "Al", "N", "N", "N", "Al", "Al", "Al", "Sc", "B", "B", "B", "B", "B", "B", "B", "B", "B", "B", "B", "B", "Sc", "B", "B", "B", "B", "B", "B", "B", "B", "B", "B", "B", "B", "Sc"], "cartesian_positions_angstrom": [[-3.974, -0.109, -14.461], [-1.018, 1.977, -14.464], [-4.303, -1.882, -14.467], [-2.975, 0.102, -13.083], [-4.626, 2.529, -13.088], [-1.7, 2.746, -13.089], [-4.623, 0.801, -12.952], [-1.484, 0.968, -12.95], [-3.194, -1.77, -12.958], [-3.717, -0.39, -11.677], [-0.027, 0.722, -11.678], [-0.911, 2.348, -11.677], [-3.156, -0.045, -10.285], [-0.012, 0.062, -10.288], [-1.49, 2.664, -10.285], [-3.106, 1.791, -9.757], [-1.553, -0.9, -9.733], [-4.658, -0.9, -9.509], [-3.106, 1.792, -7.846], [-1.553, -0.898, -7.83], [-4.66, -0.898, -7.686], [-1.573, 2.698, -7.167], [-4.658, 2.667, -7.166], [-3.089, 0.01, -7.167], [-3.097, 0.006, -5.282], [0.0, -0.013, -5.282], [-1.564, 2.694, -5.282], [-0.0, 1.792, -4.686], [-1.554, 4.482, -4.667], [-3.106, 1.792, -4.665], [0.0, 1.793, -2.781], [-1.553, 4.483, -2.781], [-3.106, 1.793, -2.781], [-3.106, 0.0, -2.193], [0.0, 0.0, -2.193], [-1.553, 2.69, -2.193], [-3.106, 0.0, -0.294], [0.0, 0.0, -0.294], [-1.553, 2.69, -0.294], [0.0, 1.793, 0.294], [-1.553, 4.483, 0.294], [-3.106, 1.793, 0.294], [0.0, 1.793, 2.193], [-1.553, 4.483, 2.193], [-3.106, 1.793, 2.193], [-3.106, 0.0, 2.781], [0.0, 0.0, 2.781], [-1.553, 2.69, 2.781], [-3.106, 0.0, 4.693], [-0.0, 0.0, 4.704], [-1.553, 2.69, 4.675], [-0.008, 1.804, 5.262], [-1.558, 4.471, 5.262], [-3.093, 1.796, 5.262], [-3.079, 1.8, 7.177], [-0.017, 1.815, 7.177], [-1.561, 4.458, 7.177], [-4.658, -2.688, 7.676], [-3.105, 0.002, 7.723], [-1.553, 2.691, 7.816], [0.0, 0.002, 9.53], [-3.106, 0.003, 9.616], [-1.553, 2.692, 9.878], [-4.548, -0.991, 10.256], [-1.525, -0.751, 10.254], [-3.244, 1.748, 10.257], [-1.548, 2.691, 12.218], [-0.981, -0.321, 12.434], [-4.445, -1.676, 12.436], [-3.886, 2.0, 12.436], [0.006, 3.672, 13.881], [-3.175, -1.835, 13.884], [-1.651, -0.945, 13.907], [-1.474, 0.855, 13.879], [0.011, 1.907, 13.907], [-3.008, 1.73, 13.907], [-0.658, 4.58, 15.345], [-3.63, 2.512, 15.344], [-0.357, 0.974, 15.344], [-3.104, -0.003, 16.043], [-1.126, 3.65, 16.708], [-0.931, 1.844, 16.706], [-2.591, 2.576, 16.706], [-3.12, 1.795, 18.203], [-4.632, 0.91, 18.112], [-1.544, 4.501, 18.2], [-1.555, 0.874, 18.109], [-3.12, 3.606, 18.102], [0.015, 1.783, 18.196], [-1.96, 1.724, 19.596], [-0.513, 2.816, 19.595], [-2.186, 3.524, 19.592], [-0.003, 5.379, 20.252]]}, "structure_relaxed_in_r2scan": {"lattice_angstrom": [[0.0, 5.38, 0.0], [-4.659, -2.69, 0.0], [1.559, 0.895, 35.451]], "species": ["B", "B", "B", "B", "B", "B", "B", "B", "B", "B", "B", "B", "N", "N", "N", "Al", "Al", "Al", "N", "N", "N", "Al", "Al", "Al", "N", "N", "N", "Al", "Al", "Al", "N", "N", "N", "Al", "Al", "Al", "N", "N", "N", "Al", "Al", "Al", "N", "N", "N", "Al", "Al", "Al", "N", "N", "N", "Al", "Al", "Al", "N", "N", "N", "Al", "Al", "Al", "N", "N", "N", "Al", "Al", "Al", "Sc", "B", "B", "B", "B", "B", "B", "B", "B", "B", "B", "B", "B", "Sc", "B", "B", "B", "B", "B", "B", "B", "B", "B", "B", "B", "B", "Sc"], "cartesian_positions_angstrom": [[-3.989, -0.085, -14.454], [-1.035, 1.971, -14.45], [-4.291, -1.878, -14.451], [-2.991, 0.11, -13.072], [-4.629, 2.536, -13.074], [-1.706, 2.739, -13.07], [-4.623, 0.796, -12.91], [-1.485, 0.982, -12.907], [-3.216, -1.776, -12.904], [-3.718, -0.39, -11.666], [-0.031, 0.726, -11.665], [-0.912, 2.355, -11.665], [-3.156, -0.05, -10.25], [-0.015, 0.068, -10.25], [-1.484, 2.67, -10.248], [-3.105, 1.792, -9.774], [-1.552, -0.897, -9.735], [-4.658, -0.897, -9.504], [-3.105, 1.792, -7.825], [-1.552, -0.897, -7.802], [-4.658, -0.897, -7.664], [-1.574, 2.699, -7.17], [-4.655, 2.665, -7.17], [-3.086, 0.014, -7.17], [-3.096, 0.006, -5.271], [0.003, -0.012, -5.271], [-1.564, 2.695, -5.272], [-0.0, 1.793, -4.694], [-1.552, 4.483, -4.674], [-3.105, 1.792, -4.671], [0.0, 1.793, -2.781], [-1.553, 4.483, -2.781], [-3.106, 1.793, -2.781], [-3.106, 0.0, -2.193], [0.0, 0.0, -2.193], [-1.553, 2.69, -2.193], [-3.106, 0.0, -0.294], [0.0, 0.0, -0.294], [-1.553, 2.69, -0.294], [0.0, 1.793, 0.294], [-1.553, 4.483, 0.294], [-3.106, 1.793, 0.294], [0.0, 1.793, 2.193], [-1.553, 4.483, 2.193], [-3.106, 1.793, 2.193], [-3.106, 0.0, 2.781], [0.0, 0.0, 2.781], [-1.553, 2.69, 2.781], [-3.105, 0.0, 4.682], [-0.0, 0.001, 4.692], [-1.553, 2.69, 4.664], [-0.009, 1.804, 5.272], [-1.558, 4.47, 5.272], [-3.093, 1.796, 5.272], [-3.08, 1.799, 7.17], [-0.018, 1.814, 7.17], [-1.562, 4.457, 7.17], [-4.659, -2.689, 7.695], [-3.106, 0.001, 7.744], [-1.553, 2.69, 7.847], [-0.0, 0.001, 9.531], [-3.106, 0.001, 9.623], [-1.553, 2.691, 9.87], [-4.544, -0.993, 10.288], [-1.526, -0.748, 10.288], [-3.249, 1.744, 10.287], [-1.55, 2.691, 12.236], [-0.976, -0.341, 12.45], [-4.465, -1.676, 12.448], [-3.88, 2.012, 12.445], [0.0, 3.66, 13.871], [-3.16, -1.832, 13.877], [-1.632, -0.942, 13.93], [-1.482, 0.867, 13.868], [0.008, 1.89, 13.927], [-3.02, 1.749, 13.923], [-0.591, 4.512, 15.367], [-3.613, 2.604, 15.366], [-0.449, 0.946, 15.363], [-3.102, 0.001, 16.044], [-1.045, 3.605, 16.713], [-1.007, 1.791, 16.713], [-2.601, 2.665, 16.716], [-3.11, 1.783, 18.18], [-4.625, 0.916, 18.148], [-1.561, 4.487, 18.174], [-1.557, 0.853, 18.14], [-3.143, 3.601, 18.15], [0.003, 1.79, 18.186], [-1.987, 1.736, 19.61], [-0.502, 2.787, 19.616], [-2.152, 3.552, 19.614], [-0.001, 5.368, 20.139]]}}], "run_times": ["structure search with the learned potential PET-MAD (93 atoms): 695 s on 16 vCPUs (AMD EPYC).", "r²SCAN relaxation in our DFT code (93 atoms): 113 s on 16 vCPUs (AMD EPYC).", "r²SCAN single point in our DFT code (93 atoms): 160 s on 16 vCPUs (AMD EPYC)."]}